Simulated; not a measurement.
{"formula": "Rb2NpPuS4", "space_group": "P2/m", "property": "Mössbauer parameters", "of": {"nucleus": "237Np"}, "method": {"name": "r²SCAN+rVV10", "program": "dft", "known_error": "In our tests its isomer shifts missed 6 measured ones by 6 mm/s on average, of a range of 92."}, "notes": ["The parameters are for atoms at rest. They are calculated with harder PAW data than usual. Velocities are for the γ ray of 59.54 keV. The coupling is eQVzz, for the ground level's tabulated quadrupole moment Q of +3886 mb (Stone, IAEA, INDC(NDS)-0833, 2021).", "The isomer shift is against NpAl₂, from the density at the nucleus by a straight line that is fitted to the measured shifts of 6 sites. So few sites, of which only one is in a metal, make the known error itself unsure. The one of Np(VI) was missed by 16 mm/s when it was left out of the fit. We haven't compared this nucleus's calculated couplings with measured ones.", "Spin–orbit coupling is left out, which can move the gradients at and beside Np and Pu. In our tests it moved some heavy elements' by next to nothing, and Bi's in Bi₂Se₃ by over half.", "The gradients are those of the magnetic state, whose order, uneven filling of the orbitals or slight distortion can give a site a gradient or an asymmetry that the structure's symmetry forbids.", "The remaining notes are on the crystal's structure and ground state.", "A partly filled 5f shell has several states in r²SCAN, and a calculation can end in one that is up to 0.1 eV per atom above the lowest, with another gap and another ranking of the magnetic orders.", "The ground state's moments on neptunium and plutonium are the spins alone, without the orbital moments that spin–orbit coupling brings. The real moments on neptunium and plutonium, and their order, may be quite different, or they may vanish.", "r²SCAN puts the filled 5f levels of neptunium and plutonium too high and the empty ones too low, so the real gap may be much wider than r²SCAN's.", "The ground state's two gaps alone don't show whether spin–orbit coupling has inverted the bands.", "With spin–orbit coupling a gap in r²SCAN+rVV10 is usually too narrow, unless the bands are inverted, so it needn't be nearer the real one than the gap without.", "r²SCAN+rVV10 can choose the wrong magnetic order, or give one to a crystal that really has none."], "caution": "The crystal's structure or ground state is in some doubt; see the notes after the results.", "structure": {"cell": {"a": 7.187, "b": 4.18, "c": 7.959, "beta": 107.64}, "sites": [["Rb", "1a", 0, 0, 0], ["Rb", "1e", 0.5, 0.5, 0], ["Np", "1f", 0, 0.5, 0.5], ["Pu", "1g", 0.5, 0, 0.5], ["S", "2m", 0.2326, 0, 0.6965], ["S", "2n", 0.2683, 0.5, 0.3042]], "relaxed_in": "r²SCAN+rVV10", "starting_structure": "a calculated one from the Alexandria database"}, "values": {"sites": {"Np": {"isomer_shift_mm_per_s": 21, "quadrupole_coupling_mm_per_s": null}}}, "ground_state": {"method": "r²SCAN+rVV10", "program": "dft", "energy_above_hull_meV_per_atom": 0, "magnetic_order": "ferromagnetic", "kind_of_order_is_decided_in_this_method": false}, "notes_on_the_results": {"notes": ["At Np the calculation gives a quadrupole coupling eQVzz of +30.02 mm/s, from Vzz = +15.3 at 63° to its shortest bond (to S) and η = 0.01, with Vzz in 10²¹ V/m².", "No quadrupole coupling is given as a value, since the f shell may be partly filled, and this calculation can't be relied on for which of its orbitals are filled.", "No hyperfine field is given, since at Np it usually comes mostly from the 5f electrons' orbital moment, which needs spin–orbit coupling.", "The remaining notes are on the crystal's structure and ground state.", "The magnetic order is undecided, since the lowest states are too close to rank with confidence."]}, "run_times": {"this_property": ["r²SCAN+rVV10 single point with electric field gradients (8 atoms, 200 k-points, spin-polarised, 800 eV cutoff): 4.6 min on 16 vCPUs (AMD EPYC)."]}}